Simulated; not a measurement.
{"formula": "TbCoSi2", "space_group": "Cmcm", "property": "phonon-limited electrical resistivity", "method": {"name": "Harmonic phonons and their coupling to the electrons by linear response in r²SCAN, without spin–orbit coupling, and then the Boltzmann equation, whose result our own script scales to the converged plasma energy", "program": "our DFT code", "known_error": "In our tests it gave 0.35 to 1.6 times the measured resistivities of 37 compounds, and typically 0.85 times, but no crystal in those tests has 4f moments."}, "notes": ["The mesh of phonons stands for a supercell 12 Å wide. The electrons' smearing of 0.4 eV, with which the phonons were calculated, can hide a weak charge-density wave. For the sums over the Fermi surface, the phonons and their coupling were interpolated onto a much denser mesh.", "The resistivity that is given without an axis is the inverse of the conductivity's mean over directions, the mean free path is a mean too, and the plasma energy a root mean square.", "The 4f moments of Tb, which would scatter the carriers too, are left out.", "In our tests on 20 superconductors, λ in r²SCAN was typically 1.5 times the value inferred from experiment.", "The remaining notes are on the crystal's structure and ground state.", "Tb is calculated as trivalent, with its 4f electrons held in the core, so their moment and levels are left out. Its PAW file is pslibrary's, regenerated with an added f projector that was set by agreement with VASP."], "caution": "Some of these results are doubtful; see the notes after them.", "values": {"resistivity_300K_microohm_cm": 25, "resistivity_by_axis_300K_microohm_cm": {"a": 22, "b": 80, "c": 16}, "resistivity_rise_300K_percent_per_K": 0.38, "resistivity_77K_microohm_cm": 3.6, "resistivity_of_8nm_wire_along_best_of_three_axes_300K_microohm_cm": 23, "current_weighted_mean_free_path_300K_nm": 5.3, "drude_lifetime_300K_fs": 9.0, "electronic_thermal_conductivity_by_wiedemann_franz_300K_W_per_m_K": 29, "plasma_energy_eV": 4.7, "plasma_energy_by_axis_eV": {"a": 5.0, "b": 2.8, "c": 5.8}, "root_mean_square_fermi_speed_1e6_m_per_s": 0.57, "states_of_both_spins_at_fermi_level_per_eV_per_atom": 0.42, "electron_phonon_coupling_lambda": 0.48, "transport_electron_phonon_coupling": 0.49, "phonon_energy_below_which_half_of_the_transport_coupling_lies_meV": 16, "phonon_energy_below_which_half_of_the_resistivity_at_77K_lies_meV": 13}, "structure": {"cell": {"a": 4.027, "b": 16.182, "c": 3.963}, "sites": [["Tb", "4c", 0, 0.1086, 0.25], ["Co", "4c", 0, 0.3204, 0.25], ["Si", "4c", 0, 0.4568, 0.25], ["Si", "4c", 0, 0.7501, 0.25]], "relaxed_in": "r²SCAN", "starting_structure": "a measured one from the Crystallography Open Database"}, "ground_state": {"method": "r²SCAN", "program": "our DFT code", "energy_above_hull_meV_per_atom": 0, "magnetic_order_without_4f_moments": "none"}, "notes_on_the_results": {"notes": ["In μΩ cm, the resistivity is 1207 times the transport coupling, λ_tr, over the square of the plasma energy in eV, times 0.94 for how fully 300 K excites the phonons, and times 0.98 for the rest: the current favours the states that scatter least, and the bands change within kT of the Fermi level. The rise with temperature and the value at 77 K are by Ziman's formula, which at 77 K lay 10 to 80% above the full Boltzmann equation in our tests.", "The wire is a square one along c, the best of three directions at right angles, whose walls scatter every electron diffusely. Wires in other directions may differ: in our two tests on cubic metals, they gave up to 7% more in NiAl, and about twice as much in ReO₃.", "The mean free path isn't scaled to the converged plasma energy, and its convergence with the mesh for the Fermi surface wasn't checked. With an eighth of the points on the mesh for the Fermi surface, the resistivity comes out within 1%, and the wire's differs by under 1%. The full mesh's density of states is within 3% of the converged one. The phonons' own mesh wasn't refined. The phonons were calculated directly at none of the wavevectors that would double the primitive cell, so an instability there could be missed."]}, "run_times": {"this_property": ["Our DFT code, r²SCAN single point, 2 runs (8 atoms): 7 s (64 k-points) and 35 s (672 k-points) on 4 vCPUs (Intel Xeon).", "Our DFT code, r²SCAN relaxation (8 atoms, 270 k-points, 3 steps): 4 s on 16 vCPUs (AMD EPYC).", "Our DFT code, r²SCAN DFPT electron–phonon coupling with its ground state, Boltzmann resistivity and Eliashberg equations (8 atoms, 405 k-points, 15-point q-mesh, 7,680-point fine k- and q-mesh): 35 min on 60 vCPUs (Intel Xeon).", "Together these used 35 vCPU-hours."]}}